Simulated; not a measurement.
{"formula": "HfZrBiP", "space_group": "P6_3mc", "property": "electric field gradients and quadrupole couplings", "method": {"name": "r²SCAN", "program": "dft", "known_error": "In our tests on 74 crystals, 83 quadrupole couplings of various elements lay typically 10% from the measured ones, and within 25% four times in five, though small ones can be far off."}, "notes": ["The gradients are for atoms at rest. Vzz is the tensor's principal value of largest size. A coupling is the size of eQVzz/h, for the isotope's tabulated quadrupole moment Q (Stone, IAEA, INDC(NDS)-0833, 2021, and for Bi arXiv:2503.19488). The gradients are calculated with harder PAW data than usual, which can change the gradients at elements other than Bi by about a tenth.", "Spin–orbit coupling is left out, which can move the gradients at and beside Hf and Bi. In our tests it moved some heavy elements' by next to nothing, and Bi's in Bi₂Se₃ by over half."], "caution": "Some of these results are doubtful; see the notes after them.", "structure": {"cell": {"a": 3.852, "c": 13.464}, "sites": [["Hf", "2b", "1/3", "2/3", 0], ["Zr", "2b", "1/3", "2/3", 0.303], ["Bi", "2b", "1/3", "2/3", 0.6503], ["P", "2a", 0, 0, 0.4039]], "relaxed_in": "r²SCAN", "starting_structure": "a calculated one from the Open Quantum Materials Database"}, "values": {"sites": {"Hf": {"Vzz_1e21_V_per_m2": -4.08, "asymmetry": 0.0, "isotope": "177Hf", "quadrupole_coupling_size_MHz": 332, "highest_NQR_line_MHz": 71.2}, "Zr": {"Vzz_1e21_V_per_m2": -1.27, "asymmetry": 0.0, "isotope": "91Zr", "quadrupole_coupling_size_MHz": 5.39, "highest_NQR_line_MHz": 1.62}, "Bi": {"Vzz_1e21_V_per_m2": -14.0, "asymmetry": 0.0, "Vzz_axis": "along c", "isotope": "209Bi", "quadrupole_coupling_size_MHz": 143, "highest_NQR_line_MHz": 23.8}, "P": {"Vzz_1e21_V_per_m2": 0.16, "asymmetry": 0.0}}}, "ground_state": {"method": "r²SCAN", "program": "dft", "energy_above_hull_meV_per_atom": 0, "magnetic_order": "none"}, "notes_on_the_results": {"notes": ["By Löwdin's projections, Bi's p orbital along the axis of Vzz holds 1.28 electrons, and the two across it 1.20 each on average. These counts move charge from anions to cations, so they compare only between sites with like neighbours, and to about 0.03 electron. In our tests an imbalance of under 0.2 electron followed the gradient poorly.", "At Hf, Zr and P, a coarser mesh of k-points may change the gradient by up to a quarter, or by 0.04 × 10²¹ V/m² where it is small."]}, "run_times": {"this_property": ["r²SCAN single point with electric field gradients (8 atoms, 2,646 k-points, 800 eV cutoff): 44 s on 16 vCPUs (AMD EPYC).", "r²SCAN single point with electric field gradients (8 atoms, 1,445 k-points, 800 eV cutoff): 46 s on 4 vCPUs (AMD EPYC).", "r²SCAN single point (8 atoms, 676 k-points): 28 s on 4 vCPUs (AMD EPYC).", "Together these used 17 vCPU-minutes."]}}